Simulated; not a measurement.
{"formula": "Ca2PdO4", "space_group": "Pbam", "property": "refractive index and optical absorption", "method": {"name": "r²SCAN by independent particles, moved to HSE06's gap, without excitons, local fields, phonons or spin–orbit coupling", "program": "dft", "known_error": "In our tests on 54 crystals with direct gaps over 1.2 eV, it missed the refractive index measured below the gap by 3% on average, while Abbe numbers were about a quarter too high, and absorption near the edge was often only half the measured."}, "notes": ["The onsets share the error of HSE06's gap. We have no test on such crystals, and in our tests on nine compounds of Pd, Pt or Ir without moments, none an oxide, fluoride or chloride, HSE06 missed the measured gap by 0.3 eV on average, either way.", "Coordinates of k are in the reciprocal axes of the conventional cell."], "caution": "Some of these results are doubtful; see the notes after them.", "values": {"refractive_index_at_long_wavelengths": 2.29, "electronic_permittivity": 5.26, "refractive_index_at_589_nm": 2.43, "refractive_index_at_589_nm_by_polarisation": {"along a": 2.34, "along b": 2.36, "along c": 2.58}, "birefringence_at_long_wavelengths": 0.211, "birefringence_at_589_nm": 0.24, "abbe_number": null, "onset_of_direct_absorption_at_1_per_μm_eV": 2.81, "onset_above_band_gap_eV": 0.38, "onset_of_direct_absorption_at_10_per_μm_eV": 3.68, "direct_absorption_at_589_nm_per_μm": 0, "efficiency_of_an_ideal_solar_cell_0.5_μm_thick_by_direct_absorption_percent": 5.8}, "structure": {"cell": {"a": 5.756, "b": 9.422, "c": 3.204}, "sites": [["Ca", "4g", 0.0825, 0.3151, 0], ["Pd", "2b", 0, 0, 0.5], ["O", "4g", 0.213, 0.0488, 0], ["O", "4h", 0.1334, 0.8029, 0.5]], "relaxed_in": "r²SCAN", "starting_structure": "a calculated one from the Open Quantum Materials Database"}, "ground_state": {"method": "r²SCAN", "program": "dft", "energy_above_hull_meV_per_atom": 0, "magnetic_order": "none"}, "notes_on_the_results": {"notes": ["Every transition is moved up by 1.40 eV, which makes the least direct gap 2.78 eV, as in HSE06. The band gap in HSE06 is 2.44 eV, and without phonons nothing is absorbed between the two.", "The transition across r²SCAN's least direct gap, at a point near k = (0.4, 0, 0.32), is weak: its Kane energy 2|p|²/m is 0.03 eV, as a mean over polarisations (0.00 along a, 0.07 along b and 0.01 along c). That is summed over the 2 transitions within about 0.03 eV of the lowest. The first transition at that point whose mean Kane energy is 1 eV or more lies 2.43 eV higher.", "Some polarisation reaches 1 per μm at 2.78 eV, and at 2.99 eV all of them do, a spread of 0.20 eV. By axis, it is first reached at 2.84 eV along a, 2.78 eV along b and 2.99 eV along c.", "Up to 10 eV, the mean ε₂, smoothed, has peaks of 6.9 at 4.4 eV, 7.7 at 4.9 eV and 8.1 at 6.0 eV.", "The mean index rises by 0.1339 from 656 to 486 nm, for an Abbe number of 10.7, which doesn't count, since with phonons the crystal would absorb some of that light across its indirect gap.", "Sunlight (AM1.5G) offers 7.0 mA/cm² above the band gap of 2.44 eV, of which a film 500 nm thick on a mirror, with no reflection at its front, absorbs 3.0 by direct transitions. With only the radiative loss of a perfect absorber with that gap, a film's efficiency would be 5.8%. With so indirect a gap a real film also absorbs with a phonon's help, as silicon does, and could be far more efficient. That is as uncertain as the absorption near the edge.", "The shift exceeds the gap that it corrects, so the strength of the absorption near the edge is uncertain.", "The remaining notes are on the crystal's structure and ground state.", "In our tests on compounds of Rh, Ir, Pd, Pt or Au with oxygen or a halogen, so narrow a gap in r²SCAN was typically 45 to 65% narrower than HSE06's, which may itself be too wide."]}, "run_times": {"this_property": ["HSE06 single point with band energies (14 atoms, 135 k-points, bands at 9 k-points): 40 s on 16 vCPUs (AMD EPYC).", "r²SCAN single point with independent-particle optics, 2 runs (14 atoms, 135 k-points): 10 s (1 k-point for the optics, 49 empty bands) and 7.3 min (70 empty bands) on 4 vCPUs (AMD EPYC).", "Together these used 41 vCPU-minutes."]}}